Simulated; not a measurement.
{"formula": "TlNbOCl4", "space_group": "C2", "property": "relaxed structure and formation energy", "method": {"name": "r²SCAN+rVV10", "program": "our DFT code", "known_error": "On layered crystals in our tests, it missed measured formation enthalpies by 0.08 eV per atom and volumes by 1.9% on average. Its competing phases and elements may have used any of our builds. Put on one zero, their energies agreed within 0.13 meV per atom in nine of ten, but about one magnetic run in fifty ended in another state."}, "notes": ["A learned potential took the relaxation's first steps, and DFT finished it. No distortion of lower symmetry was looked for, except any that an order of spins or orbitals brings, so the crystal may be unstable against one.", "The values with spin–orbit coupling rest on a further run, with no atom moved. All the others leave it out. In our tests on six compounds, our DFT code and VASP differed by 0.01 eV per atom on average in the coupling's effect on the formation energy.", "The hull is built from a list of measured and predicted phases of these elements, in the same method. Most of those were relaxed by a learned potential and then loosely by DFT, which in a few left the potential's cell as it was.", "In our tests the cohesive energies of 22 transition metals missed by 0.4 eV per atom on average, and a compound carries its elements' errors in proportion.", "Without spin–orbit coupling, which lowers free atoms of Tl, Pb, Bi and Po, the cohesive energy is too high.", "A label such as Cl1 counts that element's sites, in the structure's order.", "The formation energy is relative to hcp Tl, bcc Nb, O₂ molecules and Cl₂ molecules.", "The gap of a halide in r²SCAN+rVV10 is typically 25 to 35% too narrow, by our tests."], "values": {"formation_energy_eV_per_atom": -1.797, "energy_above_hull_meV_per_atom": 0, "cohesive_energy_eV_per_atom": 4.26, "band_gap_eV": 2.0, "gap_is_direct": false, "least_direct_gap_eV": 2.3, "density_g_per_cm3": 4.53, "volume_Å3_per_atom": 23.81, "magnetic_order": "none", "formation_energy_with_spin_orbit_eV_per_atom": -1.771, "band_gap_with_spin_orbit_eV": 1.97, "least_direct_gap_with_spin_orbit_eV": 2.29, "dimensions_of_bonding": 2, "is_polar": true, "nearest_neighbours_Å": {"Nb–O": 1.76, "Nb–Cl": 2.39, "Tl–Cl": 3.19}, "neighbours": {"Tl": "8 Cl at 3.19 to 3.34 Å [TlCl₈ cube; 2 more Cl at 3.99 Å]", "Nb": "2 O at 1.76 and 2.22 Å and 4 Cl (2 at 2.39 and 2 at 2.40 Å) [NbO₂Cl₄ octahedron, uneven bonds, angles 84 to 96°]", "O": "2 Nb at 1.76 and 2.22 Å (180° apart)", "Cl1": "1 Nb at 2.39 Å and 2 Tl at 3.19 and 3.26 Å", "Cl2": "1 Nb at 2.40 Å and 2 Tl at 3.27 and 3.34 Å"}, "shortest_distances_of_other_pairs_Å": {"Tl–O": 3.67, "Tl–Tl": 3.98, "Nb–Nb": 3.98}, "lowest_mixture_of_other_formulas": [{"formula": "Tl2Nb3O5Cl7", "space_group": "C2/c", "share_of_atoms": 0.486, "formation_energy_eV_per_atom": -2.098, "structure_is_by_analogy": true}, {"formula": "TlNbCl6", "space_group": "C2/c", "share_of_atoms": 0.457, "formation_energy_eV_per_atom": -1.532, "structure_is_from": "the Materials Project"}, {"formula": "TlCl", "space_group": "Pm-3m", "share_of_atoms": 0.057, "formation_energy_eV_per_atom": -1.214, "structure_is_from": "the Materials Project"}], "energy_above_that_mixture_meV_per_atom": -9}, "structure": {"cell": {"a": 12.038, "b": 3.981, "c": 7.342, "beta": 108.69}, "sites": [["Tl", "2a", 0, 0, 0], ["Nb", "2b", 0, 0.4477, 0.5], ["O", "2b", 0, 0.0052, 0.5], ["Cl", "4c", 0.1428, 0.5146, 0.3397], ["Cl", "4c", 0.1498, 0.5144, 0.8059]], "relaxed_in": "r²SCAN+rVV10", "before_relaxation": {"source": "a calculated one from the Open Quantum Materials Database", "space_group": "C2", "cell": {"a": 12.716, "b": 4.078, "c": 7.475, "beta": 108.12}, "sites": [["Tl", "2a", 0, 0, 0], ["Nb", "2b", 0, 0.4448, 0.5], ["O", "2b", 0, 0.0067, 0.5], ["Cl", "4c", 0.1362, 0.5139, 0.3399], ["Cl", "4c", 0.1422, 0.5129, 0.7992]]}}, "notes_on_the_results": {"notes": ["Through its 8 Cl, Tl shares faces with 2 Tl, and edges with 4 Nb. Through its 2 O and 4 Cl, Nb shares edges with 4 Tl, and corners with 2 Nb (Nb–O–Nb 180°).", "The strongest bonds, judged by their lengths, form layers, and the shortest contact between those is Cl–Cl at 3.50 Å.", "Another structure of this formula, one from the Materials Project in space group Pbca, lies 6 meV per atom above the crystal.", "The relaxed crystal is itself among the listed phases, one from our own calculations.", "No moments survive from a start with parallel spins.", "The band gap is indirect, from the zone-boundary point k = (0, 0, 0.5) to the zone-boundary point k = (0.5, 0.5, 0). The least direct gap lies at the zone-boundary point k = (0, 0, 0.5). Here k is in the reciprocal axes of the conventional cell."]}, "run_times": {"relaxation_and_ground_state": ["The learned potential PET-MAD, first guess at the structure, which DFT may not use (7 atoms): 16 s on 4 vCPUs (AMD EPYC).", "Our DFT code, r²SCAN+rVV10 single point, 2 runs (7 atoms): 10 s (36 k-points) and 24 s (60 k-points, spin-polarised) on 4 vCPUs (Intel Xeon).", "Our DFT code, r²SCAN+rVV10 relaxation (7 atoms, 60 k-points, 8 steps): 28 s on 4 vCPUs (Intel Xeon).", "Our DFT code, r²SCAN+rVV10 relaxation (7 atoms, 240 k-points, 2 steps): 13 s on 16 vCPUs (Intel Xeon).", "Our DFT code, r²SCAN+rVV10 single point with band energies (7 atoms, 60 k-points, bands at 138 k-points): 9 s on 16 vCPUs (Intel Xeon).", "Our DFT code, r²SCAN+rVV10 single point with band energies (7 atoms, 60 k-points, bands at 38 k-points): 20 s on 4 vCPUs (Intel Xeon).", "Our DFT code, r²SCAN+rVV10+SOC single point with band energies (7 atoms, 36 k-points, bands at 13 k-points): 7 s on 16 vCPUs (Intel Xeon).", "Together these used 14 vCPU-minutes."]}}